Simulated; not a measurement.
{"formula": "Ba5Fe4S11", "space_group": "Pmn2_1", "property": "magnetic ordering temperature, exchange couplings and magnons", "method": {"name": "r²SCAN linear response, with a classical Monte Carlo", "program": "The DFT code and UppASD 6.0.2", "known_error": "On insulators it came within a fifth of the measured ordering temperature for 10 of 16 in our first test, but within a quarter for only 3 of 11 in a second, where it gave 0.5 to 5 times the measured one."}, "notes": ["These values belong to the calculated collinear order, which may well not be the real one, and another order would have others.", "The spins are turned slightly, with all the electrons free to relax, and the energy is mapped on E = −Σ J e·e over pairs of unit vectors, so a positive J favours parallel spins.", "The response is on a k-mesh of 12 points, with 812 empty bands and a smearing of 0.05 eV.", "The model leaves out anisotropy, which can hold a collinear order against a small gain.", "The Curie–Weiss temperature is much rougher than an ordering temperature, and can have the wrong sign where couplings compete.", "The spins' sizes are as the DFT code shares out the whole cell's spin among its atoms, which gives them much of what they induce around them.", "A coupling's neighbours are the number of such pairs that an atom of its first site has, on average.", "With the same couplings, quantum spins S would have mean-field and Curie–Weiss temperatures (S + 1)/S times as large as these classical ones.", "For Cr, Mn, Fe and Ni, r²SCAN's couplings are about 1.1 to 1.7 times too strong (judging by Alaei et al., arXiv:2504.15764). Classical spins order too low, which partly hides that in the temperature.", "An element's sites are numbered as they come in the structure.", "The remaining notes are on the crystal's structure and ground state.", "Without a U, the gap in r²SCAN+rVV10 of a compound with moments on an open d shell can be several times too narrow.", "r²SCAN+rVV10 can choose the wrong magnetic order, or give one to a crystal that really has none."], "caution": "Some of these results are doubtful; see the notes after them.", "values": {"neel_temperature_K": null, "mean_field_temperature_K": null, "curie_weiss_temperature_K": -1020, "model_keeps_the_order": false, "magnon_bandwidth_meV": null, "mean_spins_as_shares_of_the_whole_spin_μB": {"Fe1": 4.17, "Fe2": 3.97, "Fe3": 4.22}, "chief_couplings": [{"pair": "Fe1–Fe2", "distance_Å": 2.84, "neighbours": 1, "spins": "opposed", "J_meV": -180.2}, {"pair": "Fe2–Fe3", "distance_Å": 3.43, "neighbours": 2, "spins": "half opposed", "J_meV": -84.1}, {"pair": "Fe3–Fe3", "distance_Å": 3.75, "neighbours": 1, "spins": "opposed", "J_meV": -126.2}, {"pair": "Fe3–Fe3", "distance_Å": 7.24, "neighbours": 2, "spins": "opposed", "J_meV": -5.3}, {"pair": "Fe1–Fe3", "distance_Å": 6.16, "neighbours": 2, "spins": "half opposed", "J_meV": -6.2}, {"pair": "Fe1–Fe3", "distance_Å": 6.34, "neighbours": 2, "spins": "half opposed", "J_meV": -6.1}, {"pair": "Fe1–Fe3", "distance_Å": 7.39, "neighbours": 2, "spins": "opposed", "J_meV": -4.4}]}, "structure": {"cell": {"a": 16.023, "b": 7.24, "c": 8.852}, "sites": [["Ba", "2a", 0, 0.0283, 0], ["Ba", "4b", 0.1729, 0.5253, 0.241], ["Ba", "4b", 0.196, 0.9792, 0.6231], ["Fe", "2a", 0, 0.0448, 0.3853], ["Fe", "2a", 0, 0.385, 0.546], ["Fe", "4b", 0.117, 0.523, 0.8508], ["S", "2a", 0, 0.0892, 0.6383], ["S", "2a", 0, 0.3389, 0.2976], ["S", "2a", 0, 0.5817, 0.9752], ["S", "4b", 0.1174, 0.9345, 0.2904], ["S", "4b", 0.1184, 0.5402, 0.5957], ["S", "4b", 0.1726, 0.2555, 0.9292], ["S", "4b", 0.2023, 0.7473, 0.9232]], "relaxed_in": "r²SCAN+rVV10", "starting_structure": "a measured one from the Crystallography Open Database"}, "ground_state": {"method": "r²SCAN+rVV10", "program": "dft", "energy_above_hull_meV_per_atom": 0, "magnetic_order": "antiferromagnetic"}, "notes_on_the_results": {"notes": ["In this calculation it is an insulator. The moments on S4 (0.17 μB), S5 (0.22 μB), S6 (0.13 μB) and S7 (0.16 μB) count as induced, and not as spins.", "All of one atom's couplings add up to: Fe1 +183, Fe2 +195, Fe3 +146 meV. In such a sum each counts as positive where it favours this order. The model fades them out between 7 and 14 Å, and each sum is of the faded ones, though the chief couplings are given whole. Pairs that the crystal's symmetry relates have different couplings in this order, which no Heisenberg model on a rigid lattice would give. One cause may be that the order strains the cell, so that the pairs' lengths differ from those listed by up to 0.03 Å. The couplings are therefore averaged, and then add up to: Fe1 +183, Fe2 +185, Fe3 +141 meV. In the model, parallel spins lie 214 meV per spin above this order, with the structure held.", "Cooled in UppASD, the model ends in a spiral or canted state, 7.8 meV per spin below this order. That gain is 8.7% of the cooled state's energy. In that state the Fe2–Fe3 pairs at 3.43 Å that are parallel in this order have a mean cosine of −0.34, and the Fe2–Fe3 pairs at 3.43 Å that are opposed in this order have a mean cosine of −0.34. That is for the averaged couplings. With those that were calculated, a small turn lowers this order's energy markedly, so a canted state or another order may lie lower.", "In a classical Monte Carlo (UppASD) the cooled state orders at 46 K, against 805 K in mean field. Since that state isn't the collinear order that was calculated, neither of its temperatures is given as a value. Couplings from small turns may not hold so far from the calculated order, so they suggest only that turning some spins would lower it. Many other orders have almost the same energy, and the order in which the simulated sample began may only be frozen in, so the Monte Carlo's figure is an upper bound.", "The remaining notes are on the crystal's structure and ground state.", "A non-collinear magnetic order, of which none was calculated, is likely to be lower.", "In its magnetic order, a distortion shifts atoms by up to 0.03 Å, which is averaged out in the structure that is given."]}, "run_times": {"this_property": ["r²SCAN single point (80 atoms, 9 k-points, spin-polarised, light settings): 49 s on 16 vCPUs (AMD EPYC).", "r²SCAN single point with exchange couplings (80 atoms, 12 k-points, spin-polarised): 94 min on 32 vCPUs (Intel Xeon).", "UppASD, classical Heisenberg Monte Carlo temperature scan with the model's ground state (16 spins and 676 couplings per cell, supercells of some thousands of spins): 30 s on 16 vCPUs (AMD EPYC).", "Together these used 50 vCPU-hours."]}}